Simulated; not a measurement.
{"formula": "SiB6", "space_group": "Pm-3m", "property": "relaxed structure and ground state", "method": {"name": "r²SCAN+D4", "program": "dft", "in_general": "The crystal is relaxed with density functional theory in a plane-wave PAW code, using r²SCAN+D4, with spin. That is r²SCAN, a meta-GGA functional, with the D4 correction for dispersion forces. DFT starts from a learned potential's guess (PET-MAD or PET-OMat) where that lies near the starting structure, and from the starting structure too where the guess goes far. A few collinear magnetic orders are tried wherever a moment survives, and the relaxation keeps the starting symmetry unless such an order lowers it. All this is at 0 K, for perfectly ordered crystals, without zero-point energy, spin–orbit coupling or a Hubbard U. D4 adds an attraction between pairs of atoms, whose strength goes by their elements, their numbers of neighbours and their estimated charges, and a term for triples. For many elements the pairs' strength can change abruptly with the number of neighbours, which put steps of up to 40 meV per atom in the energies of their measured crystals as we scaled the cells. Such steps turned up with Be, Na, Mg, K, Ca, Cr, Mn, Fe, Co, Ni, Rb, Sr, Tc, Ru, Pd, In, Sn, Cs, Ba, Eu, Re, Os, Tl and Pb, though seldom with some of them. Smaller ones, of up to about 7 meV per atom, also turned up with some of the other elements, most often Mo and W."}, "caution": "Some of these results are doubtful; see the notes after them.", "structure": {"cell": {"a": 4.117}, "sites": [["Si", "1a", 0, 0, 0], ["B", "6f", 0.2002, 0.5, 0.5]], "relaxed_in": "r²SCAN+D4", "starting_structure": "a calculated one from the Materials Project", "before_relaxation": {"space_group": "Pm-3m", "cell": {"a": 4.134}, "sites": [["Si", "1a", 0, 0, 0], ["B", "6f", 0.2, 0.5, 0.5]]}}, "values": {"volume_Å3_per_atom": 9.97, "density_g_per_cm3": 2.21, "formation_energy_eV_per_atom": 0.502, "band_gap_eV": 0.12, "least_direct_gap_eV": 0.79, "magnetic_order": "none"}, "notes_on_the_results": {"notes": ["Relaxed SiB₆: space group Pm-3m, 7 atoms in the primitive cell, 9.97 Å³ per atom, 2.21 g/cm³", "Neighbours: Si has 24 B at 3.03 Å. B has 5 B (1 at 1.65 and 4 at 1.75 Å).", "Formation energy: 0.502 eV per atom, from Si (space group Fd-3m) and α-rhombohedral B (space group R-3m).", "Magnetism: no moments survive from a start with parallel spins.", "Band gap (r²SCAN+D4): 0.12 eV, indirect, from X to M. The least direct gap is 0.79 eV, at X."], "on_the_method": {"caveats": ["This cubic structure comes from an early report, and calculations find it mechanically unstable. Real SiB₆ is a far larger, disordered orthorhombic crystal."]}}, "run_times": {"this_calculation": ["The learned potential PET-MAD, first guess at the structure, which DFT may not use (7 atoms): 17 s on 4 vCPUs (AMD EPYC).", "r²SCAN+D4 single point, 3 runs (7 atoms): from 4 s (256 k-points, light settings) to 7 s (128 k-points, spin-polarised) on 4 vCPUs (Intel Xeon), summing to 16 s.", "r²SCAN+D4 relaxation, 2 runs (7 atoms): 5 s (9×9×9 k-mesh, 2 steps) and 7 s (256 k-points, 6 steps) on 4 vCPUs (Intel Xeon).", "r²SCAN+D4 single point with band energies, 3 runs (7 atoms, 500 k-points): from 5 s (bands at 7 k-points) to 7 s (bands at 80 k-points) on 4 vCPUs (Intel Xeon), summing to 18 s.", "Together these used 4.2 vCPU-minutes."]}}